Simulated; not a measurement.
{"formula": "CuFe2S3", "space_group": "Pnma", "property": "the elastic constants, and the bulk, shear and Young's moduli", "method": {"name": "small strains, starting from the crystal as relaxed in r²SCAN", "program": "VASP 6.6.1", "run_in": "r²SCAN", "as_run": ["VASP strained the relaxed crystal, in r²SCAN."], "in_general": "The cell is strained slightly along each independent direction, its atoms are relaxed, and the elastic constants are read from the stresses, in the ground state's own method and magnetic order. The moduli are Hill's means for a dense polycrystal at 0 K. They say how a perfect crystal gives at first, and nothing of when it yields or breaks. Our DFT code, VASP or ABINIT gives the forces and stresses, and our own scripts fit the constants to them. Outside our DFT code they also relax the atoms, and they correct VASP's stress for its cutoff."}, "notes": ["VASP strained the relaxed crystal, in r²SCAN."], "caution": "Some of these results are doubtful; see the notes after them.", "structure": {"cell": {"a": 6.222, "b": 11.02, "c": 6.422}, "sites": [["Cu", "4c", 0.1195, 0.25, 0.0812], ["Fe", "8d", 0.1325, 0.0858, 0.5829], ["S", "4c", 0.2548, 0.25, 0.4102], ["S", "8d", 0.2357, 0.5856, 0.4103]], "relaxed_in": "r²SCAN", "starting_structure": "a measured one from the Crystallography Open Database"}, "values": {"bulk_modulus_in_GPa": null, "shear_modulus_in_GPa": null, "Young's_modulus_in_GPa": null}, "notes_on_the_results": {"notes": ["Stiffness: no reliable result. A strained cell lies 0.2 meV per atom higher than it would if its stress were linear in the strain, so the stresses give no reliable elastic constants. That can happen where a strain lets an open shell's orbitals or spins settle into another state, or where the crystal is near an instability.", "A linear fit to the stresses all the same gives, in GPa, C₁₁ = 102, C₁₂ = 38.8, C₁₃ = 41.9, C₂₂ = 110, C₂₃ = 56.6, C₃₃ = 112, C₄₄ = 26.2, C₅₅ = 23.8, C₆₆ = 19.1 (atoms relaxed under strains of about 1%, x along a and y in the plane of a and b). Hill's mean of those gives a bulk modulus of 66.2 GPa and a shear modulus of 25.7 GPa. These numbers may be far off, and don't count as results."]}, "run_times": {"this_calculation": ["The learned potential PET-OMat, finite-difference Hessian to precondition DFT's relaxation, 7 runs (24 atoms): 13 to 15 s each on 4 vCPUs (Intel Xeon), summing to 97 s.", "VASP, r²SCAN relaxation in a fixed cell for the elastic constants, 7 runs (24 atoms, 120 k-points, spin-polarised): from 44 min (2 steps) to 4.1 h (7 steps) on 32 vCPUs, summing to 15 h.", "Together these used 464 vCPU-hours."]}}